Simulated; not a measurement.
{"formula": "KPbScCl6", "space_group": "P-31c", "property": "refractive index and optical absorption", "method": {"name": "r²SCAN+rVV10 by independent particles, moved to HSE06's gap, without excitons, local fields, phonons or spin–orbit coupling", "program": "dft", "known_error": "In our tests on 54 crystals with direct gaps over 1.2 eV, it missed the refractive index measured below the gap by 3% on average, while Abbe numbers were about a quarter too high, and absorption near the edge was often only half the measured."}, "notes": ["If p, d or f levels of Pb form a band edge, spin–orbit coupling mixes them, which can brighten a weak or forbidden transition, though not one that parity forbids, and can shrink the spread between polarisations.", "The onsets share the error of HSE06's gap. In our tests on ten halides of Tl or Pb, HSE06 without spin–orbit coupling missed the measured gap by 0.3 eV on average, either way.", "In our tests on five halides of Tl or Pb, HSE06's gap with the coupling was 0.4 to 1.0 eV narrower than the measured one.", "Coordinates of k are in the reciprocal axes of the conventional cell.", "The remaining notes are on the crystal's structure and ground state.", "The gap of a halide in r²SCAN+rVV10 is typically 25 to 35% too narrow, by our tests.", "With spin–orbit coupling a gap in r²SCAN+rVV10 is usually too narrow, so it needn't be nearer the real one than the gap without."], "caution": "Some of these results are doubtful; see the notes after them.", "structure": {"cell": {"a": 7.09, "c": 12.414}, "sites": [["K", "2b", 0, 0, 0], ["Pb", "2c", "1/3", "2/3", 0.25], ["Sc", "2d", "2/3", "1/3", 0.25], ["Cl", "12i", 0.041, 0.3862, 0.6331]], "relaxed_in": "r²SCAN+rVV10", "starting_structure": "a calculated one from the Alexandria database"}, "values": {"refractive_index_at_long_wavelengths": 1.79, "electronic_permittivity": 3.21, "refractive_index_at_589_nm": 1.83, "refractive_index_at_589_nm_by_polarisation": {"across c": 1.86, "along c": 1.78}, "birefringence_at_long_wavelengths": 0.067, "birefringence_at_589_nm": 0.077, "abbe_number": 27, "onset_of_direct_absorption_at_1_per_μm_eV": 5.06, "onset_above_band_gap_eV": 0.0, "onset_of_direct_absorption_at_10_per_μm_eV": 5.06, "direct_absorption_at_589_nm_per_μm": 0, "efficiency_of_an_ideal_solar_cell_0.5_μm_thick_by_direct_absorption_percent": 0.0}, "ground_state": {"method": "r²SCAN+rVV10", "program": "dft", "energy_above_hull_meV_per_atom": 28, "magnetic_order": "none"}, "notes_on_the_results": {"notes": ["Every transition is moved up by 0.99 eV, which makes the least direct gap 5.06 eV, as in HSE06. That is also its band gap.", "The transition across r²SCAN+rVV10's least direct gap, at a point near k = (0.38, −0.19, 0.05), is weak: its Kane energy 2|p|²/m is 0.97 eV, as a mean over polarisations (1.4 across c and 0.00 along c). That is summed over the 2 transitions within about 0.03 eV of the lowest. The first transition at that point whose mean Kane energy is 1 eV or more lies 0.11 eV higher. But absorption is strong just above that gap, so the transition across the least direct gap doesn't describe the edge.", "Some polarisation reaches 1 per μm at 5.06 eV, and at 5.16 eV all of them do, a spread of 0.10 eV. By axis, it is first reached at 5.06 eV across c and 5.16 eV along c.", "Up to 12 eV, the mean ε₂, smoothed by 0.1 eV, has peaks of 3.8 at 5.1 eV, 2.4 at 5.9 eV, 4.7 at 6.6 eV and 6.6 at 7.8 eV.", "Spin–orbit coupling, which is left out, narrows the least direct gap by 0.41 eV, and may move the onsets by as much."]}, "run_times": {"this_property": ["HSE06 single point with band energies (18 atoms, 12 k-points, bands at 4 k-points): 64 s on 16 vCPUs (Intel Xeon).", "r²SCAN+rVV10 single point with independent-particle optics (18 atoms, 48 k-points, 181 bands, k·p interpolation between the k-points): 77 s on 4 vCPUs (Intel Xeon).", "r²SCAN+rVV10 single point with independent-particle optics (18 atoms, 48 k-points, 1 k-point for the optics, 56 empty bands): 49 s on 4 vCPUs (Intel Xeon).", "Together these used 25 vCPU-minutes."]}}